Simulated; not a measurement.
{"formula": "Sr2Ti3O8", "space_group": "C2/m", "property": "dielectric response", "method": {"name": "r²SCAN perturbation theory, at 0 K", "program": "dft", "known_error": "In our tests against measurements, in r²SCAN, electronic permittivities under 5, in transition metals' compounds, were typically 10% off (4 crystals), and static ones over 40 were from 6 to 130% too high, the largest worst (8, mostly measured at room temperature)."}, "notes": ["The indices and the reflectance, at normal incidence, hold well below the gap and above the vibrations, and the polarisability is by Clausius and Mossotti's relation. A single permittivity is a mean over directions, and the single index and the reflectance follow from the mean electronic permittivity. The principal indices are listed lowest first, and the birefringence is their spread.", "Tensors have x along a and y in the plane of a and b, and a Born tensor is that of the atom at its site's listed position, with a row for each direction of the field. An element's sites are numbered in the structure's order.", "The listed frequencies are harmonic, at Γ and transverse, with each degenerate set given once. Stability away from Γ wasn't calculated.", "The remaining notes are on the crystal's structure and ground state.", "In a wide-gap oxide of Ti, V, Nb, Ta, Mo or W, the gap in r²SCAN is typically 0 to 15% below the measured edge of absorption, by our tests."], "values": {"static_permittivity": 84.0, "electronic_permittivity": 4.35, "ionic_permittivity": 79.6, "refractive_index": 2.09, "principal_refractive_indices": [1.887, 2.172, 2.186], "birefringence": 0.299, "reflectance_below_the_gap": 0.124, "electronic_polarisability_Å3_per_formula_unit": 21.8, "static_permittivity_tensor": [[17.8, 0, -17.6], [0, 181, 0], [-17.6, 0, 52.9]], "electronic_permittivity_tensor": [[3.62, 0, -0.26], [0, 4.78, 0], [-0.26, 0, 4.65]], "born_charges_e": [{"site": "Sr", "mean": 2.68, "tensor": [[3.33, 0, 0.42], [0, 2.22, 0], [0.59, 0, 2.47]]}, {"site": "Ti1", "mean": 5.32, "tensor": [[4.12, 0, -1.89], [0, 5.06, 0], [-3.0, 0, 6.8]]}, {"site": "Ti2", "mean": 4.81, "tensor": [[2.5, 0, -0.37], [0, 6.65, 0], [-0.01, 0, 5.28]]}, {"site": "O1", "mean": -2.59, "tensor": [[-1.75, 0, 0.17], [0, -2.76, 0], [0.21, 0, -3.26]]}, {"site": "O2", "mean": -2.44, "tensor": [[-2.12, 0, 0.42], [0, -3.98, 0], [0.38, 0, -1.24]]}, {"site": "O3", "mean": -2.56, "tensor": [[-2.01, -0.67, 0.16], [-0.73, -2.33, 0.7], [0.16, 0.58, -3.32]]}], "infrared_active_frequencies_cm-1": [69, 106, 153, 165, 186, 198, 285, 308, 309, 337, 422, 422, 471, 510, 531, 588, 608, 636], "permittivity_that_each_adds": [51.8, 4.66, 3.53, 0.29, 8.48, 6.04, 2.13, 0.07, 0.94, 0.17, 0.28, 0.16, 0.15, 0.06, 0.38, 0.25, 0.18, 0.03], "other_optical_frequencies_cm-1": [48, 143, 147, 155, 223, 250, 307, 362, 369, 381, 393, 421, 438, 537, 551, 586, 679, 694], "highest_polar_longitudinal_frequency_cm-1": 744}, "structure": {"cell": {"a": 11.724, "b": 6.137, "c": 5.12, "beta": 110.07}, "sites": [["Sr", "4i", 0.2758, 0, 0.832], ["Ti", "2a", 0, 0, 0], ["Ti", "4h", 0, 0.2652, 0.5], ["O", "4i", 0.0947, 0, 0.3994], ["O", "4i", 0.3988, 0, 0.5316], ["O", "8j", 0.0961, 0.2176, 0.8861]], "relaxed_in": "r²SCAN", "starting_structure": "a calculated one, made by putting other elements into a structure from the Materials Project or the Crystallography Open Database and relaxing it with the learned potential PET-OMat"}, "ground_state": {"method": "r²SCAN", "program": "dft", "energy_above_hull_meV_per_atom": 46, "magnetic_order": "none"}, "notes_on_the_results": {"notes": ["Of the 79.6 that the ions add to the mean permittivity, 51.8 comes from the vibration at 69 cm⁻¹ (kinetic energy 65% Ti and 31% O) and 8.48 from that at 186 cm⁻¹ (54% O, 25% Sr and 22% Ti). The polar vibrations' mean frequency, weighted by what each adds and taken over inverse squares, is 82 cm⁻¹.", "The lowest optical vibration's kinetic energy is 84% Ti and 15% O, and the highest one's 96% O.", "The structure's symmetry forbids piezoelectricity."]}, "run_times": {"this_property": ["r²SCAN DFPT Γ-point phonons, permittivity and Born charges with their ground state (13 atoms, 60 k-points, further k-points of its own for the field's response): 26 s on 16 vCPUs (AMD EPYC).", "r²SCAN DFPT Γ-point phonons with their ground state (13 atoms, 216 k-points): 36 s on 16 vCPUs (AMD EPYC).", "Together these used 17 vCPU-minutes."]}}